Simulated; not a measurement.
{"film": "Ru", "face": "Ru(0001)", "precursor": "Ru(chd)(CO)3", "co_reactants": ["(CH3)2NNH2"], "abbreviations": {"chd": "1,3-cyclohexadiene, C6H8", "C6H6": "benzene, C6H6"}, "about": "A calculated cycle of thermal atomic layer deposition (ALD), in growth on one face of the film itself, so it says nothing of nucleation on another material. Its values are calculated, and use a measurement only where they say so. The precursor and the process may never have been tried, and volatility wasn't calculated. * marks an adsorbed species, (g) a gas and (s) a solid. Formulas show which atoms are joined, and no multiple bonds.", "caveat": "In rev-vdW-DF2's tests of this slab with Cl, CO and an adatom, a finer k-mesh than the energies' moved an energy of adsorption by up to 0.01 eV (0.5%), a wider cell (where the site was the same) by 0.01 eV (0.6%), and more held layers by 0.07 eV (3.3%), where the percentages are of those energies' mean size.", "series": ["Thermal ALD on Ru(0001) with (CH3)2NNH2, in which the metal's precursor changes", "Thermal ALD on Ru(0001) from Ru(chd)(CO)3, in which the co-reactant changes", "Thermal ALD from Ru(chd)(CO)3 and (CH3)2NNH2, in which the film or its face changes"], "conditions": "Ru(chd)(CO)3 at 10 Pa for 2 s, then (CH3)2NNH2 at 100 Pa for 10 s, each followed by 5 s in vacuum.", "method": {"slab": "The slab was cut from the crystal at rev-vdW-DF2's lattice (a = 2.711, c = 4.276 Å), and is 6.4 Å thick, with its lowest 50% of atoms held.", "dft": "Plane-wave PAW DFT in our DFT code. Each adsorbed fragment and each step was calculated alone on a slab about 11 to 14 Å wide. Learned potentials proposed poses and paths, and rev-vdW-DF2 gave the structures and the adsorbates' harmonic vibrations. r²SCAN+rVV10, optB88-vdW and RPBE are single points on those. optB88-vdW is close kin to rev-vdW-DF2, so their agreement shows little. RPBE has no dispersion, and can leave a molecule unbound on those structures, which acts as a false barrier to its landing, so its kinetics means little for bulky precursors.", "network": "The steps were listed by rule: the loss of each ligand, the scissions of small fragments, chosen transfers of H and of ligands, and the ways to volatile products. A step outside that list may be faster. A metal complex or silane that any of our cycles doses is taken only in the pose in which it lands, even where a step makes it on the face. Some have a form that is lower by 0.2 to about 2 eV, so such a step can be far too slow. A larger ligand breaks down only by the one or two routes that a rough search with the learned potential PET-MAD found easiest, and takes H in one order. That choice matters: for one Ru precursor, adding other cycles' carbon fragments cut the growth 7 to 600 times, and the precursor's own deposition thousands of times.", "rates": "Harmonic transition-state theory, on the adsorbates' own modes less a saddle's lowest, with those under 50 cm⁻¹ raised to that, and ideal gases with their full entropy. There's no tunnelling, and equivalent paths count once. Diffusion and a molecule's landing in its adsorbed state are assumed to have no barrier. An atom joins or leaves a solid, with no barrier, as a bare adatom. On a flat face a lone one usually lies well above the solid, so the last ligand may leave more easily at a real step or island. A metal atom can also do so with one of the face's O, as at a kink, and in a further run with one halogen. Either can give etching, which may or may not be real. Where DFT's layers of a compound film's own elements, or of Al or Zn, gather into islands, atoms also pass straight between those and the solids, which can speed etching as well as growth, though a step's values are a lone adatom's. Other atoms first have to leave theirs.", "simulation": "Our own mean-field rate equations, with 15 sites a nm² and nothing fitted to measurements, ran from the clean face for up to 100 cycles. Residues can go on building up for thousands, so even a growth that isn't marked as still changing may later fall, or stop. By-products never return, one with a metal, Si or B but no C or H leaves no faster than its vapour pressure in that functional allows (where it isn't also a reactant, and the calculated solids and 100 Pa of O2 can make it up; RPBE's is often many powers of ten above the others', and can give false etching), and the face keeps its structure. In a cycle, residues stay on top and block the face, and a solid that their chemical potentials favour is only noted. The precursor was also run by itself, on the steps that all its cycles on this face share, and once more with its metal's carbides, nitrides, oxides and phosphides free to grow and one atomic layer of the film within reach. Any carbon of its own can also become graphite, with no barrier, in a third such run, and in no other. In those three its own O, and its N except on a nitride, are crowded as its other fragments are. No other solid has a surface of its own, so the model can miss the growth of an oxide that ends a real window. The cycles ended sooner only where they repeated exactly, or were very slow to integrate. Any others are marked as still changing if their deposit varied by over 5% plus 0.005 atoms a nm² in the last 30, unless they swing. A swing's mean can depend on the time steps. Bare foreign adatoms that are under 1e-20 a site name no solid, unless the face also holds islands of them, or bare carbon chains.", "crowding": "A fragment's binding weakens as in DFT's layers of it, or of one with the same two or more atoms other than H, and steeply beyond the densest, which a small cell can make too sharp for a large ligand. Any other, and NH3, is raised by the layer's spreading pressure times its van der Waals footprint, and if it's volatile by at most its binding. Any attraction in DFT's layers is left out, unless single atoms gather into islands. A gas with a calculated vapour pressure counts as volatile above 1e-4 Pa, a sharp switch that can itself start or stop the growth. Only this cycle's own layers lend their curves, so another cycle on this face may crowd the same fragment differently. A molecule that may lie on top of the layer takes almost no room, so one that evaporates slowly can pile up past a layer. A metal complex's saddle is raised as its reactants are, and any other by the mean of its two sides. There are no hydrogen bonds between unlike species, so NH3 and H2O are hindered too much. In 5678 of our rev-vdW-DF2 calculations of a fragment or a saddle in a layer of another, made after this rule was chosen, the mean rise was 0.52 eV, and 0.80 eV by this rule, whose mean error was 0.50 eV (77% of the rises' mean size). 40% of those layers were of O, CO, Cl or F, and 75% on pure metals. A full layer can jam, since a step's products need their whole size in it, which can give a false lack of growth. Growth can be very sensitive to those sizes: making one residue 7% smaller cut one cycle's a hundredfold, and giving fragments that differ only in H their own sizes, in place of one, moved some onsets by over 200 K, in several functionals alike. The model also assumes that H crowds only H, that bare metal atoms crowd only each other, that a co-reactant's own O, N, halogen, Si, B, Al or Zn species crowd only each other (but for O beside a halide or oxide precursor), and that all the rest crowd each other. In DFT's layers those groups do crowd each other. The assumption stands in for a real layer's defects and for reactions on top of it, so the groups' amounts can add up to more than a real face holds. One further run has a single group. Where a layer was calculated in two cells, and its lone fragment binds more strongly in the wider one than in the narrower, that gain is left out, as is any smaller repulsion."}, "checks_against_measurements": ["This model missed our pass mark against published processes (70% of each outcome right, and temperatures within 50 K, better than guessing their median and 75% in order). So did an earlier version, whose cases guided its changes. It ran at its own doses, on flat faces, and is fitted to no case, but wasn't built blind to any. Growth counted, self-limited or not, at any temperature that the paper tried, unless one foreign solid stayed favoured. The figures are rev-vdW-DF2's. Its new cases are too few for a pass. Of 6 processes that grew the metal, it grew it in 3, but all of those are just old cases with one more dose. In 6 that grew an oxide or a nitride, it grew no metal, but nothing else either. For 7 precursors, its temperatures of decomposition were a mean 219 K from the published ones (42% of the absolute temperature; +162 K with its sign), or 120 K (23%; +40 K) if their carbon can become graphite, against 85 K for guessing their median. Many of the published ones are only upper bounds, and one is disputed. On the old cases, which are no test of the changes, it grew the metal in 19 of the 24 that did (RPBE in 4, and rev-vdW-DF2 in 2 if every adsorbate crowds every other), and wrongly in 3 of the 11 that didn't. It was off by 78 K (16%; +58 K) in 18 lowest reported temperatures of growth, against 47 K for guessing, and by 267 K (50%; +255 K) in 8 of decomposition, or 126 K (24%; +37 K) with graphite, against 86 K. Temperatures outside 50 to 650 °C count as those ends, and without graphite 9 of the 15 precursors didn't decompose below 650 °C. Most of the processes that grew the metal burn the ligands of Ru, Rh or Ir, and none confirms the model's growth from a chloride, or of a silicide or an aluminide.", "Against the tabulated enthalpies of 26 whole reactions of 12 precursors (halides, carbonyls and RuO₄), for each molecule of precursor, the mean absolute error was 1.57 eV (47% of the mean size) in rev-vdW-DF2, 1.59 (47%) in r²SCAN+rVV10, 1.94 (57%) in optB88-vdW and 1.76 (52%) in RPBE. Every one was too far uphill in every method, so the methods' spread doesn't show this error. VASP repeated three of them in all but RPBE, and was a further 0.05 to 0.36 eV uphill (2% to 13% of the error). In rev-vdW-DF2, 93 differences between them of over 0.3 eV (5.1 on average) were 15% off, and 95% had the right sign. So rev-vdW-DF2 missed our pass mark (0.5 eV and 15%). For 3 that burn two precursors' ligands, the mean absolute error was 5.53 eV (8.9% of the mean size) in rev-vdW-DF2, 4.46 (7.1%) in r²SCAN+rVV10, 5.67 (9.1%) in optB88-vdW and 4.88 (7.8%) in RPBE. So rev-vdW-DF2 missed our pass mark (the same).", "Against 15 barriers of small molecules on Ru, Rh, Ir and NiAl, derived from measurements (three are those of functionals that match molecular beams, one of them RPBE), the mean absolute error was 0.41 eV (46% of the mean size) in rev-vdW-DF2, 0.50 (55%) in r²SCAN+rVV10, 0.35 (39%) in optB88-vdW and 0.16 (18%) in RPBE. On average rev-vdW-DF2 put the 7 from the gas 0.56 eV (77%) too low, the 5 splittings on the surface 0.29 eV (31%) too low and the 3 recombinations 0.28 eV (22%) too high. In rev-vdW-DF2, 29 differences between them of over 0.2 eV (0.87 on average) were 58% off, and 86% had the right sign. So rev-vdW-DF2 missed our pass mark (0.2 eV and 25%, with differences under 50% off and 85% right in sign). RPBE met it. Trends between faces are barely tested. No measured case had a halogen, a precursor or a large ligand, or was on Mo or a silicide.", "Against 9 binding energies of H, O and small molecules on Ru, Rh and Ir, derived from measurements, the mean absolute error was 0.33 eV (29% of the mean size) in rev-vdW-DF2, 0.49 (43%) in r²SCAN+rVV10, 0.33 (29%) in optB88-vdW and 0.29 (25%) in RPBE. In rev-vdW-DF2, all of them were too strong. RPBE's error is mostly that of NH₃ and two alkanes, which it binds too weakly or not at all. In rev-vdW-DF2, 7 differences between them of over 0.2 eV (0.61 on average) were 25% off, and 100% had the right sign. So rev-vdW-DF2 missed our pass mark (0.2 eV and 25%, with differences under 50% off and 85% right in sign). Trends between faces are barely tested. No measured case had a halogen, a precursor or a large ligand, or was on Mo or a compound."], "this_network": {"fragments": 102, "steps": {"with a saddle": 151, "with no saddle on their lowest proposed path": 2, "with an estimated top": 3}, "layers": 17}, "how_steps_are_given": "Each functional's list is the reaction energy and the barrier (electronic, in eV), and log10 of the rate constant per second at 200, 300 and 400 °C. All are for the bare face, and count from reactants that lie apart, so crowding changes them. A rate is the constant times each reactant's coverage, and a landing's is for one site at its dose's pressure. The bonds and the prefactor are rev-vdW-DF2's, and the prefactor goes with the electronic barrier at 300 °C. The lists of fastest steps rank only scissions, chosen transfers and desorption, and not additions or most other reverse steps, which may be faster.", "cycle": {"simulation": "rev-vdW-DF2's at 75 °C", "outcome": "unlimited growth, with solid C favoured", "its last cycle's balance for each Ru atom, to two figures, without traces but with side reactions, which an endless supply of gas can make huge": "Ru(chd)(CO)3(g) → Ru(s) + C6H6(g) + 3 CO(g) + 1.1 H2(g)", "doubt": "For its gases to leave at 75 °C, the model's crowding has to weaken their binding: C6H6's by at least 1.2 eV. On a real face they may stay, or react in another way.", "route": "One closed route along that cycle's net flows, for one unit of Ru. Others run beside it, so its net reaction needn't be the balance. On balance this route takes up no (CH3)2NNH2.", "net": {"reaction": "Ru(chd)(CO)3(g) → Ru(s) + C6H6(g) + 3 CO(g) + H2(g)", "electronic energy, and free energy at 200, 300 and 400 °C with each gas at 1 bar, in eV": {"rev-vdW-DF2": [2.6, -0.44, -0.99, -1.54], "r²SCAN+rVV10": [2.89, -0.15, -0.7, -1.25], "optB88-vdW": [2.48, -0.57, -1.12, -1.66], "RPBE": [2.16, -0.88, -1.43, -1.98]}, "agreement": "The functionals agree on the sign at 300 °C, where they differ by up to 0.73 eV, or 69% of its mean size.", "by_other_methods": {"about": "Enthalpy at 298 K, partly from measurement. The gases and the solid's free atoms are in each method, in Gaussians, with rev-vdW-DF2's vibrations. The atoms condense by their elements' measured enthalpies of sublimation (CRC Handbook, 2000), and a compound forms from its elements in rev-vdW-DF2. It has no spin–orbit coupling, whose lowering of a heavy atom would put deposition further downhill. No rate or simulation uses it. Against the tabulated enthalpies of 12 reductions of gaseous halides and oxides by H₂, the mean absolute error was 0.46 eV (20% of the mean size) in ωB97M-V, 0.55 (23%) in ωB97M(2) and 0.35 (15%) in CCSD(T). So ωB97M-V missed our pass mark (0.5 eV and 15%). On the 26 reactions by which the slabs' methods were checked, the mean absolute error was 0.72 eV (21% of the mean size) in ωB97M-V, 0.85 (25%) in ωB97M(2) and 0.32 (9.4%) in CCSD(T). On the 3 that burn ligands, the mean absolute error was 1.68 eV (2.7% of the mean size) in ωB97M-V, 1.68 (2.7%) in ωB97M(2) and 0.32 (2.1%) in CCSD(T) (on the 1 that gave a value). No scored case had Rh or Ir.", "enthalpy_at_25_°C_eV": {"CCSD(T)": 1.58, "ωB97M-V": 1.03, "ωB97M(2)": 2.01}}}, "doses": [{"dose": "Ru(chd)(CO)3", "sum": "Ru(chd)(CO)3(g) → Ru(s) + C6H6(g) + 3 CO(g) + H2(g)", "steps": [{"step": "Ru(chd)(CO)3(g) → Ru(chd)(CO)3*", "rev-vdW-DF2": [-3.74, 0.0, 3.7, 3.7, 3.6], "r²SCAN+rVV10": [-4.39, 0.0, 3.7, 3.7, 3.6], "optB88-vdW": [-3.45, 0.0, 3.7, 3.7, 3.6], "RPBE": [-1.2, 0.0, 3.7, 3.7, 3.6]}, {"step": "Ru(chd)(CO)3* → Ru(cyclo[CH2CHCHCHCHCH])(CO)3* + H*", "rev-vdW-DF2": [-0.33, 0.54, 10.2, 10.9, 11.4], "r²SCAN+rVV10": [-0.39, 0.52, 10.5, 11.1, 11.6], "optB88-vdW": [-0.27, 0.59, 9.7, 10.5, 11.0], "RPBE": [0.07, 0.92, 6.2, 7.6, 8.6], "bonds_at_the_saddle": "C–H 1.42 Å", "log10_prefactor": 15.7}, {"step": "Ru(cyclo[CH2CHCHCHCHCH])(CO)3* → Ru(CO)3* + cyclo[CH2CHCHCHCHCH]*", "rev-vdW-DF2": [-1.02, 0.12, 12.1, 12.3, 12.5], "r²SCAN+rVV10": [-1.06, 0.16, 11.7, 12.0, 12.2], "optB88-vdW": [-1.04, 0.0, 13.0, 13.1, 13.1], "RPBE": [-1.02, 0.01, 13.0, 13.1, 13.1], "bonds_at_the_saddle": "Ru–C 2.49 Å", "log10_prefactor": 13.4}, {"step": "cyclo[CH2CHCHCHCHCH]* → C6H6* + H*", "rev-vdW-DF2": [-0.62, 0.47, 9.4, 10.1, 10.6], "r²SCAN+rVV10": [-0.7, 0.51, 9.0, 9.8, 10.3], "optB88-vdW": [-0.53, 0.53, 8.7, 9.5, 10.1], "RPBE": [-0.48, 0.55, 8.5, 9.4, 10.0], "bonds_at_the_saddle": "C–H 1.60 Å", "log10_prefactor": 14.2}, {"step": "C6H6* → C6H6(g)", "rev-vdW-DF2": [2.45, 2.45, -9.6, -5.1, -1.9], "r²SCAN+rVV10": [2.83, 2.83, -13.7, -8.5, -4.8], "optB88-vdW": [2.2, 2.2, -7.0, -2.9, -0.1], "RPBE": [0.64, 0.64, 9.6, 10.8, 11.6], "log10_prefactor": 16.4}, {"step": "Ru(CO)3* → Ru(CO)2* + CO*", "note": "Its top isn't a converged saddle, but is held where a learned potential's was.", "rev-vdW-DF2": [-0.11, 0.21, 11.0, 11.3, 11.6], "r²SCAN+rVV10": [-0.18, 0.24, 10.7, 11.1, 11.4], "optB88-vdW": [-0.08, 0.23, 10.8, 11.2, 11.5], "RPBE": [-0.05, 0.26, 10.4, 10.9, 11.2], "log10_prefactor": 13.2}, {"step": "Ru(CO)2* → Ru(CO)* + CO*", "rev-vdW-DF2": [0.18, 0.41, 9.1, 9.9, 10.5], "r²SCAN+rVV10": [0.25, 0.51, 8.0, 9.0, 9.7], "optB88-vdW": [0.07, 0.33, 10.0, 10.6, 11.1], "RPBE": [-0.23, 0.13, 12.1, 12.4, 12.6], "bonds_at_the_saddle": "Ru–O 3.27 Å", "log10_prefactor": 13.5}, {"step": "Ru(CO)* → Ru* + CO*", "rev-vdW-DF2": [-0.19, 0.27, 10.0, 10.5, 10.9], "r²SCAN+rVV10": [-0.21, 0.27, 9.9, 10.5, 10.8], "optB88-vdW": [-0.22, 0.26, 10.1, 10.5, 10.9], "RPBE": [-0.22, 0.31, 9.6, 10.2, 10.6], "bonds_at_the_saddle": "Ru–C 2.84 Å", "log10_prefactor": 12.9}, {"step": "CO* → CO(g)", "times": "3", "rev-vdW-DF2": [2.03, 2.03, -5.3, -1.7, 0.8], "r²SCAN+rVV10": [2.22, 2.22, -7.3, -3.4, -0.6], "optB88-vdW": [1.99, 1.99, -4.8, -1.3, 1.1], "RPBE": [1.65, 1.65, -1.2, 1.7, 3.7], "log10_prefactor": 16.2}, {"step": "2 H* → H2*, with no saddle by assumption", "note": "Many starts of H2* fell apart as they relaxed on the learned potential PET-MAD, so the simulation lets it split and rejoin with no saddle, beside any path that has one. DFT didn't test that.", "reaction_energy_eV": {"rev-vdW-DF2": 0.71, "r²SCAN+rVV10": 0.77, "optB88-vdW": 0.67, "RPBE": 0.66}}, {"step": "H2* → H2(g)", "rev-vdW-DF2": [0.52, 0.52, 9.1, 9.9, 10.5], "r²SCAN+rVV10": [0.69, 0.69, 7.3, 8.5, 9.3], "optB88-vdW": [0.44, 0.44, 9.9, 10.6, 11.1], "RPBE": [0.28, 0.28, 11.6, 12.0, 12.3], "log10_prefactor": 14.5}, {"step": "Ru* → Ru(s)", "reaction_energy_eV": {"rev-vdW-DF2": -1.34, "r²SCAN+rVV10": -1.37, "optB88-vdW": -1.26, "RPBE": -1.24}}]}]}, "competing_reactions": {"fastest_steps_of_each_reactant_and_ligand": {"Ru(chd)(CO)3*": [{"step": "Ru(chd)(CO)3* → Ru(chd)(CO)2* + CO*", "rev-vdW-DF2": [-0.52, 0.2, 11.0, 11.4, 11.7], "r²SCAN+rVV10": [-0.49, 0.23, 10.7, 11.2, 11.5], "optB88-vdW": [-0.64, 0.11, 12.0, 12.2, 12.4], "RPBE": [-0.77, 0.14, 11.6, 11.9, 12.1], "bonds_at_the_saddle": "Ru–C 2.72 Å", "log10_prefactor": 13.2}, {"step": "Ru(chd)(CO)3* → Ru(cyclo[CH2CHCHCHCHCH])(CO)3* + H*", "values": "as above"}, {"step": "Ru(chd)(CO)3* → Ru(CO)3* + chd*", "note": "Its top isn't a converged saddle, but is held where a learned potential's was.", "rev-vdW-DF2": [-0.57, 1.55, -2.1, 0.7, 2.6], "r²SCAN+rVV10": [-0.62, 1.54, -2.0, 0.8, 2.7], "optB88-vdW": [-0.6, 1.49, -1.4, 1.2, 3.1], "RPBE": [-0.31, 1.98, -6.7, -3.1, -0.6], "log10_prefactor": 14.3}, {"step": "Ru(chd)(CO)3* → Ru(chd)(CO)3(g)", "rev-vdW-DF2": [3.74, 3.74, -19.1, -12.2, -7.3], "r²SCAN+rVV10": [4.39, 4.39, -26.0, -17.9, -12.2], "optB88-vdW": [3.45, 3.45, -16.0, -9.6, -5.2], "RPBE": [1.2, 1.2, 8.0, 10.2, 11.7], "log10_prefactor": 20.7}], "(CH3)2NNH2*": [{"step": "(CH3)2NNH2* → N(CH3)2* + NH2*", "rev-vdW-DF2": [-1.45, 0.34, 10.3, 10.8, 11.2], "r²SCAN+rVV10": [-1.55, 0.44, 9.3, 10.0, 10.4], "optB88-vdW": [-1.44, 0.3, 10.7, 11.2, 11.5], "RPBE": [-1.33, 0.34, 10.3, 10.8, 11.2], "bonds_at_the_saddle": "N–N 1.93 Å", "log10_prefactor": 13.8}, {"step": "(CH3)2NNH2* → CH3N(CH2)NH2* + H*", "rev-vdW-DF2": [-0.5, 0.55, 8.1, 8.9, 9.5], "r²SCAN+rVV10": [-0.57, 0.54, 8.2, 9.0, 9.5], "optB88-vdW": [-0.39, 0.66, 7.0, 7.9, 8.6], "RPBE": [-0.31, 0.7, 6.5, 7.6, 8.3], "bonds_at_the_saddle": "C–H 1.45 Å", "log10_prefactor": 13.7}, {"step": "(CH3)2NNH2* → (CH3)2NNH2(g)", "rev-vdW-DF2": [1.81, 1.81, -0.5, 2.6, 4.8], "r²SCAN+rVV10": [2.06, 2.06, -3.3, 0.4, 2.9], "optB88-vdW": [1.81, 1.81, -0.5, 2.6, 4.8], "RPBE": [0.49, 0.49, 13.0, 13.1, 13.1], "log10_prefactor": 18.5}], "chd*": [{"step": "chd* → cyclo[CH2CHCHCHCHCH]* + H*", "rev-vdW-DF2": [-0.78, 0.02, 13.0, 13.1, 13.1], "r²SCAN+rVV10": [-0.83, 0.02, 13.0, 13.1, 13.1], "optB88-vdW": [-0.72, 0.09, 13.0, 13.1, 13.1], "RPBE": [-0.64, 0.1, 12.9, 12.9, 13.0], "bonds_at_the_saddle": "C–H 1.39 Å", "log10_prefactor": 13.2}, {"step": "chd* → chd(g)", "rev-vdW-DF2": [2.48, 2.48, -8.4, -3.8, -0.6], "r²SCAN+rVV10": [2.89, 2.89, -12.8, -7.4, -3.7], "optB88-vdW": [2.29, 2.29, -6.4, -2.1, 0.8], "RPBE": [0.72, 0.72, 10.3, 11.7, 12.6], "log10_prefactor": 18.0}], "CO*": [{"step": "CO* → CO(g)", "values": "as above"}, {"step": "CO* → C* + O*", "rev-vdW-DF2": [-0.25, 2.03, -8.7, -5.1, -2.5], "r²SCAN+rVV10": [-0.44, 2.07, -9.1, -5.4, -2.8], "optB88-vdW": [-0.18, 2.13, -9.8, -5.9, -3.2], "RPBE": [0.21, 2.42, -12.9, -8.5, -5.4], "bonds_at_the_saddle": "C–O 1.77 Å", "log10_prefactor": 12.8}]}, "the_precursor_alone": {"about": "One dose and purge of the precursor on the clean face at 400 °C, in rev-vdW-DF2's simulation.", "gases_given_off_less_taken_up_per_nm2": {"CO(g)": 370000, "H2(g)": 120000, "Ru(chd)(CO)3(g)": -120000, "C6H6(g)": 120000, "chd(g)": 2.4}, "left_on_each_nm2": {"CCHC*": 0.75, "C2*": 0.13}, "one_of_its_routes": "Ru(chd)(CO)3(g) → Ru(s) + C6H6(g) + 3 CO(g) + H2(g)", "steps": [{"step": "Ru(chd)(CO)3(g) → Ru(chd)(CO)3*", "values": "as above"}, {"step": "Ru(chd)(CO)3* → Ru(cyclo[CH2CHCHCHCHCH])(CO)3* + H*", "values": "as above"}, {"step": "Ru(cyclo[CH2CHCHCHCHCH])(CO)3* → Ru(CO)3* + cyclo[CH2CHCHCHCHCH]*", "values": "as above"}, {"step": "cyclo[CH2CHCHCHCHCH]* → C6H6* + H*", "values": "as above"}, {"step": "C6H6* → C6H6(g)", "values": "as above"}, {"step": "Ru(CO)3* → Ru(CO)2* + CO*", "values": "as above"}, {"step": "Ru(CO)2* → Ru(CO)* + CO*", "values": "as above"}, {"step": "Ru(CO)* → Ru* + CO*", "values": "as above"}, {"step": "CO* → CO(g)", "times": "3", "values": "as above"}, {"step": "2 H* → H2*", "rev-vdW-DF2": [0.71, 0.75, 5.9, 7.5, 8.5], "r²SCAN+rVV10": [0.77, 0.79, 5.4, 7.0, 8.2], "optB88-vdW": [0.67, 0.72, 6.4, 7.9, 8.9], "RPBE": [0.66, 0.7, 6.5, 7.9, 9.0], "bonds_at_the_saddle": "H–H 1.18 Å", "log10_prefactor": 14.1}, {"step": "H2* → H2(g)", "values": "as above"}, {"step": "Ru* → Ru(s)", "values": "as above"}]}, "by_thermodynamics": {"about": "Each reactant's most favourable overall reaction by itself or with the film, whatever its rate, among the calculated solids and this network's gases, by rev-vdW-DF2's free energy at 300 °C.", "Ru(chd)(CO)3": {"reaction": "Ru(chd)(CO)3(g) → Ru(s) + 11/2 C(s) + 3/2 CO2(g) + 2 CH4(g)", "electronic energy, and free energy at 200, 300 and 400 °C with each gas at 1 bar, in eV": {"rev-vdW-DF2": [-3.62, -4.99, -5.26, -5.51], "r²SCAN+rVV10": [-3.72, -5.1, -5.36, -5.61], "optB88-vdW": [-3.59, -4.96, -5.23, -5.48], "RPBE": [-2.92, -4.29, -4.55, -4.81]}, "agreement": "The functionals agree on the sign at 300 °C, where they differ by up to 0.81 eV, or 16% of its mean size."}, "(CH3)2NNH2": {"reaction": "(CH3)2NNH2(g) → N2(g) + 2 CH4(g)", "electronic energy, and free energy at 200, 300 and 400 °C with each gas at 1 bar, in eV": {"rev-vdW-DF2": [-1.71, -3.26, -3.54, -3.81], "r²SCAN+rVV10": [-1.76, -3.32, -3.59, -3.87], "optB88-vdW": [-1.83, -3.38, -3.66, -3.94], "RPBE": [-2.3, -3.86, -4.13, -4.41]}, "agreement": "The functionals agree on the sign at 300 °C, where they differ by up to 0.59 eV, or 16% of its mean size."}}, "decomposition_in_the_gas": {"method": "Single points in Gaussian bases in our DFT code, on PBE0-D3(BJ) structures, for the single steps that a search with the learned potential OrbMol-v2 found likeliest. Saddles have transition-state theory's rates, and bonds that break without one a ceiling, from rejoining at every collision. The rates are for 10 Pa of the vapour in 100 Pa of N2, and are forward ones alone, so less is lost where the products rejoin. Surfaces, chains and routes of several steps aren't counted, and can be far faster. Against 5 measured rates of silanes' and aluminium alkyls' eliminations at high pressure, the rates were off by a mean factor of 18.1 in ωB97M-V, 19.8 in PBE0-D3(BJ) and 86.0 in r²SCAN-D4. As free-energy barriers, in ωB97M-V, 8 differences between them of over 0.2 eV (0.68 on average) were 29% off, and 100% had the right sign. So ωB97M-V missed our pass mark (tenfold, with differences under 50% off and 85% right in sign). No transition metal's rate was checked, nor the slowing at low pressure. These rates aren't in the simulation.", "Ru(chd)(CO)3": {"fastest_at_400_°C": "Ru(chd)(CO)3 → Ru(chd)(CO)2 + CO", "doubts": ["A cyclic diene can pass its hydrogens to the metal and on to another ligand, or lose them as H2, in several steps, which the total lacks."], "log10 of a ceiling on the calculated channels' forward rate per second at 200, 300 and 400 °C": {"ωB97M-V": [0.9, 4.0, 5.7], "PBE0-D3(BJ)": [-1.1, 2.3, 4.6], "r²SCAN-D4": [-1.6, 1.9, 4.3], "ωB97M(2)": [-0.6, 2.7, 4.9], "CCSD(T)": [0.6, 3.7, 5.6]}}, "(CH3)2NNH2": {"fastest_at_400_°C": "(CH3)2NNH2 → N(CH3)2 + NH2", "log10 of a ceiling on the calculated channels' forward rate per second at 200, 300 and 400 °C": {"ωB97M-V": [-9.6, -4.9, -1.7], "PBE0-D3(BJ)": [-8.5, -4.0, -1.1], "r²SCAN-D4": [-6.3, -2.5, 0.1], "ωB97M(2)": [-10.2, -5.3, -2.0], "CCSD(T)": [-9.4, -4.7, -1.6]}}}}, "simulated_growth": {"about": "Simulated every 25 °C. Growth is the metal's atoms a nm² in the last cycle, and counts from 0.15. It's unlimited, as in chemical vapour deposition, if it's over 30 or if a dose of the precursor by itself still deposits over a quarter as much after 200 to 1,900 s of it, on the shared steps, which lack any traps or routes that this cycle's add. That deposit may then still be changing, by tenfold or more. What one reactant deposits otherwise is named at about that share, and etching is a net loss of the metal. Such rates assume an endless supply of gas. Self-limited growth needn't be saturated, since the cycle may clear the residues that stop a reactant by itself. A window is where growth is self-limited, the metal's share of the deposit is within 9 at.% of the film's, the precursor doesn't go on depositing with its residues, and no foreign solid is named. One is named only if it's favoured at the end of every dose (in unlimited growth, of the precursor's), among the elements and the incomplete set of compounds, nearly all binary, that were calculated. The face also has to hold over one atom a nm² of each of its foreign elements, even if only in whole ligands, so a solid may be favoured within a window too. Of several, the one that gains most for each of its atoms is named, though another may be more stable. Where the cycles swing, and no solid passes that test in all of them, one that passes it in over half of them is named. All four functionals put every checked deposition from a halide, a carbonyl or RuO4 too far uphill, by about half of its enthalpy's mean size, so a lack of growth, or etching, may be false even where they agree.", "doubt": "The precursor's carbon has no sink in the model's main runs, so any that stays shuts the face, and limits the growth by assumption. A lack of deposition by the precursor alone, or a window's upper end, is therefore no sign that it's stable. In the other limit, if its carbon can also become graphite with no barrier, which may be too easy, the precursor alone first goes on depositing at 100 °C in rev-vdW-DF2. Only bare C atoms and chains become graphite, so any other fragments can jam the face, and delay that by over 100 K.", "rev-vdW-DF2": {"outcomes": {"50 °C": "no growth of Ru, with solid C favoured", "75 to 525 °C": "unlimited growth, with solid C favoured", "550 to 600 °C": "unlimited growth, with solid C favoured; the precursor by itself deposits more if its residues can form RuC (which is unstable to its elements at 300 °C, and so stands for an impure film)", "625 to 650 °C": "unlimited growth, with solid C favoured"}, "°C": [100, 200, 250, 300, 350, 400], "Ru in a cycle": [0.43, 16, 23, 44, 3200, 55000, 120000], "Ru from the precursor alone, with no sink for its carbon": [0.81, 42, 960, 100000], "Ru from the precursor alone, if its residues can form solids, and its carbon graphite, with no barrier": [0.81, 42, 960, 11000, 76000, 130000, 120000], "still_changing_in_the_last_cycle": "150 to 275 °C", "where_the_layer_swings_from_cycle_to_cycle_so_that_the_last_ones'_mean_is_given": "475 to 550 °C", "C left in broken ligands by its first dose": [0, 0, 0, 0.075, 4.7, 11], "at_50_°C_where_the_cycles_give_no_growth": {"left_on_each_nm2": {"CO*": 7.0, "N*": 4.8}, "most_limiting_step": "CO* → CO(g), in the dose and purge of (CH3)2NNH2. Its barrier on the bare face is 2.03 eV. Made ten times faster both ways, it raises the growth a few cycles later from 0.015 to 0.058, the most of 17 tried that pile up no residue. Over the last 20 of 200 more cycles the mean growth is 0.063 with that haste, and 0.016 without."}}, "r²SCAN+rVV10": {"outcomes": {"50 to 100 °C": "no growth of Ru, with solid C favoured", "125 to 550 °C": "unlimited growth, with solid C favoured", "575 to 650 °C": "unlimited growth, with solid C favoured; the precursor by itself deposits more if its residues can form RuC (which is unstable to its elements at 300 °C, and so stands for an impure film)"}, "°C": [100, 200, 250, 300, 350, 400], "Ru in a cycle": [0.088, 3.1, 14, 49, 110, 92000], "Ru from the precursor alone, with no sink for its carbon": [0.19, 6.9, 190, 2700, 5500, 12000, 57000], "Ru from the precursor alone, if its residues can form solids, and its carbon graphite, with no barrier": [0.19, 6.9, 190, 2800, 25000, 120000, 120000], "still_changing_in_the_last_cycle": "175 to 325 °C", "where_the_layer_swings_from_cycle_to_cycle_so_that_the_last_ones'_mean_is_given": "500 to 600 °C", "C left in broken ligands by its first dose": [0, 0, 0, 0.014, 0.17, 1.1, 3.9], "at_100_°C_where_the_cycles_give_no_growth": {"left_on_each_nm2": {"CH*": 9.4, "NH*": 8.0, "H*": 5.4, "CO*": 3.9}, "most_limiting_step": "CO* → CO(g), in the dose and purge of Ru(chd)(CO)3. Its barrier on the bare face is 2.22 eV. Made ten times faster both ways, it raises the growth a few cycles later from 0.087 to 0.28, the most of 17 tried that pile up no residue. Over the last 20 of 200 more cycles the mean growth is 0.19 with that haste, and 0.065 without."}}, "optB88-vdW": {"outcomes": {"50 to 75 °C": "no growth of Ru, with solid C favoured", "100 to 550 °C": "unlimited growth, with solid C favoured", "575 to 600 °C": "unlimited growth, with solid C favoured; the precursor by itself deposits more if its residues can form RuC (which is unstable to its elements at 300 °C, and so stands for an impure film)", "625 to 650 °C": "unlimited growth, with solid C favoured"}, "°C": [100, 200, 250, 300, 350, 400], "Ru in a cycle": [0.79, 13, 42, 83, 6500, 69000, 120000], "Ru from the precursor alone, with no sink for its carbon": [2.4, 100, 1900, 18000], "Ru from the precursor alone, if its residues can form solids, and its carbon graphite, with no barrier": [2.4, 100, 1900, 19000, 89000, 130000, 120000], "still_changing_in_the_last_cycle": "75 and 125 to 250 °C", "C left in broken ligands by its first dose": [0, 0, 0, 6.3, 15], "at_75_°C_where_the_cycles_give_no_growth": {"left_on_each_nm2": {"NH*": 12, "CH*": 10, "CO*": 2.8, "H*": 0.93}, "most_limiting_step": "CO* → CO(g), in the dose and purge of Ru(chd)(CO)3. Its barrier on the bare face is 1.99 eV. Made ten times faster both ways, it raises the growth a few cycles later from 0.097 to 0.45, the most of 19 tried that pile up no residue. Over the last 20 of 200 more cycles the mean growth is 0.37 with that haste, and 0.09 without."}}, "RPBE": {"°C": [100, 200, 250, 300, 350, 400], "Ru in a cycle": [2900, 7800, 18000], "Ru from the precursor alone, with no sink for its carbon": [900, 2700, 450, 110], "Ru from the precursor alone, if its residues can form solids, and its carbon graphite, with no barrier": [900, 2900, 7600, 12000], "still_changing_in_the_last_cycle": "100 and 250 to 275 °C", "C left in broken ligands by its first dose": [0, 0, 0, 0, 0.017, 0.49], "at_75_°C_where_the_cycles_give_no_growth": {"most_limiting_step": "CO* → CO(g), in the dose and purge of Ru(chd)(CO)3. Its barrier on the bare face is 1.65 eV. Made ten times faster both ways, it raises the growth a few cycles later from 0.09 to 0.25, the most of 7 tried that pile up no residue. Over the last 20 of 200 more cycles the mean growth is 0.27 with that haste, and 0.096 without."}}, "rev-vdW-DF2, if every adsorbate crowds every other": {"50 to 125 °C": "no growth of Ru, with solid C favoured", "150 °C": "unlimited growth, with solid C favoured", "175 to 225 °C": "no growth of Ru, with solid C favoured", "250 to 275 °C": "unlimited growth, with solid C favoured", "300 to 400 °C": "unlimited growth", "425 to 575 °C": "unlimited growth, with solid C favoured", "600 °C": "unlimited growth, with solid C favoured; the precursor by itself deposits more if its residues can form RuC (which is unstable to its elements at 300 °C, and so stands for an impure film)", "625 to 650 °C": "unlimited growth, with solid C favoured"}}, "one_simulated_cycle": {"about": "Cycle 100 of rev-vdW-DF2's simulation at 75 °C, on each nm². Only the largest amounts are given.", "doses": [{"dose": "Ru(chd)(CO)3", "gases_given_off_less_taken_up": {"CO(g)": 0.28, "Ru(chd)(CO)3(g)": -0.15, "C6H6(g)": 0.15, "H2(g)": 0.12}, "left_after_its_purge": {"CH*": 7.1, "CO*": 5.9, "N*": 5.5, "H*": 4.0, "NH*": 1.6}}, {"dose": "(CH3)2NNH2", "gases_given_off_less_taken_up": {"CO(g)": 0.18, "H2(g)": 0.048, "HCN(g)": 0.0053, "(CH3)2NNH2(g)": -0.0053}, "left_after_its_purge": {"CH*": 7.1, "CO*": 5.8, "N*": 5.5, "H*": 3.9, "NH*": 1.6}}], "atoms_still_piling_up_in_each_cycle": {"H": 0.013, "N": 0.0053}}, "simulated_window_up_to_400_°C": {"rev-vdW-DF2": "none", "r²SCAN+rVV10": "none", "optB88-vdW": "none", "RPBE": "none", "agreement": "No functional has one.", "rev-vdW-DF2, if every adsorbate crowds every other": "none"}}